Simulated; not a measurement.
{"formula": "Cu2V6O15", "space_group": "P-1", "property": "plasma frequency and Fermi velocity", "method": {"name": "r²SCAN+U (U = 1 eV on V)", "program": "The DFT code and BoltzTraP2 26.3.1", "known_error": "In our tests on 28 metals, its plasma frequencies missed the measured ones by 13% in the median and were mostly too high, most of all in the magnets Fe and FeSn, at 1.7 and 2.6 times the measured."}, "notes": ["BoltzTraP2 interpolated the bands from 1202 irreducible k-points. The sums over the Fermi surface are at 300 K, without spin–orbit coupling. The plasma frequency is Drude's, unscreened. All electrons are taken to have one mean free path λ, which isn't calculated. Correlations that make electrons heavier are left out.", "These figures depend on the U, and this method can leave a real Mott insulator metallic.", "These are the figures of the magnetic order that is given, and can change much with that order.", "The remaining notes are on the crystal's structure and ground state.", "r²SCAN binds monovalent Cu in oxides too weakly against divalent Cu and the metal, by about 0.1 eV for each Cu atom in our test against measurement. So it makes Cu₂O unstable against CuO and Cu, though the real one is stable.", "r²SCAN+U can choose the wrong magnetic order, or give one to a crystal that really has none.", "A U can give moments to a compound with one d electron that really has none, as it does the metal SrVO₃, and VO₂, whose ions really pair."], "caution": "Some of these results are doubtful; see the notes after them.", "values": {"plasma_frequency_eV": 1.05, "rms_fermi_velocity_1e5_m_per_s": 1.87, "resistivity_times_mean_free_path_1e-16_ohm_m2": 92.4, "lowest_plasma_frequency_eV": 0.22, "highest_plasma_frequency_eV": 1.78, "resistivity_times_mean_free_path_along_best_axis_1e-16_ohm_m2": 33.2, "resistivity_times_mean_free_path_along_worst_axis_1e-16_ohm_m2": null, "spin_polarisation_of_current_percent": 100}, "structure": {"cell": {"a": 3.642, "b": 7.798, "c": 10.055, "alpha": 105.78, "beta": 90.5, "gamma": 103.31}, "sites": [["Cu", "2i", 0.4467, 0.0644, 0.352], ["V", "2i", 0.116, 0.2251, 0.1174], ["V", "2i", 0.2843, 0.5745, 0.4064], ["V", "2i", 0.334, 0.6642, 0.0904], ["O", "1a", 0, 0, 0], ["O", "2i", 0.1139, 0.1943, 0.2739], ["O", "2i", 0.1886, 0.3777, 0.9593], ["O", "2i", 0.2433, 0.4837, 0.5722], ["O", "2i", 0.2597, 0.5207, 0.2248], ["O", "2i", 0.3658, 0.7369, 0.9155], ["O", "2i", 0.4009, 0.7991, 0.4659], ["O", "2i", 0.435, 0.8644, 0.2048]], "relaxed_in": "r²SCAN+U (U = 1 eV on V)", "starting_structure": "a calculated one from the Materials Project"}, "ground_state": {"method": "r²SCAN+U", "program": "dft", "energy_above_hull_meV_per_atom": 15, "magnetic_order": "ferromagnetic", "kind_of_order_is_decided_in_this_method": false}, "notes_on_the_results": {"notes": ["The plasma frequency is 1.78 eV along a, 0.31 at 14° from c and 0.22 at 14° from the normal to the ac plane, with a root mean square of 1.05.", "The resistivity times λ is 33.2 × 10⁻¹⁶ Ω m² along a, 632 at 8° from c and 1300 at 8° from the normal to the ac plane, with a harmonic mean of 92.4. A product of over 999 isn't given as a value, since it is only rough, and the k-mesh's noise can make it far too low.", "The mean plasma frequency is 1.05 eV for the majority spin and 0.00 eV for the minority spin, which add in squares. In these sums the two spins have 0.14 and 0.00 states per eV and atom. With one relaxation time, the current's spin polarisation is 100%, in favour of the majority spin.", "Its free electrons move almost only along one direction. Such a metal often opens a gap by a Peierls distortion, which needs a larger cell or less symmetry than the relaxation allows.", "The remaining notes are on the crystal's structure and ground state.", "The magnetic order is undecided, since the lowest states are too close to rank with confidence.", "The crystal comes out as a metal with its U, which suits insulators: a U favours moments, and an order of charges or orbitals that would open a gap can be missed."]}, "run_times": {"this_property": ["r²SCAN+U single point with band energies, 7 runs (23 atoms, 448 k-points, spin-polarised): from 97 s (bands at 157 k-points) to 2.1 min (bands at 434 k-points) on 16 vCPUs (AMD EPYC), summing to 13 min.", "BoltzTraP2, band interpolation and Boltzmann transport, 3 runs (23 atoms, 7 bands): from 3 s (157 irreducible k-points) to 8 s (1,202 irreducible k-points) on 4 vCPUs (AMD EPYC), summing to 14 s.", "Together these used 3.4 vCPU-hours."]}}